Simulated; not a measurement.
{"formula": "GdRh", "space_group": "Pm-3m", "property": "relaxed structure and ground state", "method": {"name": "optB88-vdW", "program": "VASP 6.6.1", "in_general": "The crystal is relaxed with density functional theory in VASP, a plane-wave PAW code, using optB88-vdW, a nonlocal van der Waals functional, with spin. DFT starts from a learned potential's guess (PET-MAD or PET-OMat) where that lies near the starting structure, and from the starting structure too where the guess goes far. A few collinear magnetic orders are tried wherever a moment survives, and the relaxation keeps the starting symmetry unless such an order lowers it. All this is at 0 K, for perfectly ordered crystals, without zero-point energy, spin–orbit coupling or a Hubbard U. VASP gives the energies, forces and stresses, and our own optimiser moves the atoms and the cell, with the stress corrected for the finite cutoff."}, "caution": "Some of these results are doubtful; see the notes after them.", "values": {"volume_Å3_per_atom": 20.57, "density_g_per_cm3": 10.5, "formation_energy_eV_per_atom": -0.84, "band_gap_eV": 0.0, "magnetic_order": "ferromagnetic", "net_spin_moment_μB_per_formula_unit": 7.0, "largest_atomic_spin_moment_μB": 6.95}, "structure": {"cell": {"a": 3.452}, "sites": [["Gd", "1a", 0, 0, 0], ["Rh", "1b", 0.5, 0.5, 0.5]], "relaxed_in": "optB88-vdW", "starting_structure": "a measured one from the Crystallography Open Database", "before_relaxation": {"space_group": "Pm-3m", "cell": {"a": 3.435}, "sites": [["Gd", "1a", 0, 0, 0], ["Rh", "1b", 0.5, 0.5, 0.5]]}}, "measured": ["Measured at an unlisted temperature: a = 3.435 Å (Zeitschrift für Metallkunde 64, 197, 1973; COD 1523669). The relaxed volume is 1.5% larger."], "notes_on_the_results": {"notes": ["Relaxed GdRh: space group Pm-3m, 2 atoms in the primitive cell, 20.57 Å³ per atom, 10.50 g/cm³", "Neighbours: Gd has 8 Rh at 2.99 Å and 6 Gd at 3.45 Å. Rh has 8 Gd at 2.99 Å and 6 Rh at 3.45 Å.", "Formation energy: −0.840 eV per atom, from hcp Gd (space group P6_3/mmc, antiferromagnetic in optB88-vdW, unlike the real metal) and fcc Rh (space group Fm-3m).", "Magnetism: undecided, since the lowest states are too close to rank with confidence. One has opposed spins and no net moment, and the results here are for another, which is ferromagnetic, with a net moment of 7.00 μB per formula unit (μ₀M = 1.983 T). The moments within atomic spheres, whose radii are about 0.4 of each atom's shortest bond and so grow with it, are Gd 6.95, Rh −0.07 μB.", "No state is clearly lower than this one, of those found from four collinear starts. On the structure relaxed from parallel spins, rougher runs with fewer k-points give the states these energies in meV per Gd, by the share of Gd–Gd pairs that are opposed: 2/3 at 3.45 Å, −2.0; 1/3 at 3.45 Å, −0.1; parallel, 0; all at 3.45 Å, +4.6. With each relaxed and with the full k-points, the best other state lies 0.3 meV per Gd lower. That is within these runs' error, and here parallel spins are shown.", "Band gap (optB88-vdW): none, so it is a metal. The density of states at the Fermi level, averaged over about 0.1 eV, is 0.58 per eV per atom. Its spin polarisation is 1%, in favour of the minority spin."]}, "run_times": {"this_calculation": ["VASP, optB88-vdW single point, 6 runs (spin-polarised, light settings): from 20 s (2 atoms, 108 k-points) to 88 s (4 atoms, 512 k-points) on 16 vCPUs, summing to 4.6 min.", "The learned potential PET-OMat, finite-difference Hessian to precondition DFT's relaxation, 3 runs: from 11 s to 12 s (both of those: 2 atoms) on 4 vCPUs (AMD EPYC), summing to 34 s.", "VASP, optB88-vdW relaxation, 3 runs (spin-polarised): from 83 s (2 atoms, 1,024 k-points, 3 steps) to 8.8 min (4 atoms, 1,458 k-points, 4 steps) on 16 vCPUs, summing to 12 min.", "VASP, optB88-vdW single point with band energies (2 atoms, 2,916 k-points, bands at 118 k-points, spin-polarised): 57 s on 16 vCPUs (AMD EPYC).", "Together these used 4.7 vCPU-hours."]}}